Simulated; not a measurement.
{"formula": "Y3Zn2Al7", "space_group": "R-3m", "property": "plasma frequency and Fermi velocity", "method": {"name": "r²SCAN", "program": "The DFT code and BoltzTraP2 26.3.1", "known_error": "In our tests on 28 metals, its plasma frequencies missed the measured ones by 13% in the median and were mostly too high, most of all in the magnets Fe and FeSn, at 1.7 and 2.6 times the measured."}, "notes": ["BoltzTraP2 interpolated the bands from 5538 irreducible k-points. The sums over the Fermi surface are at 300 K, without spin–orbit coupling. The plasma frequency is Drude's, unscreened. All electrons are taken to have one mean free path λ, which isn't calculated. Correlations that make electrons heavier are left out."], "structure": {"cell": {"a": 5.519, "c": 25.744}, "sites": [["Y", "3a", 0, 0, 0], ["Y", "6c", 0, 0, 0.1412], ["Zn", "6c", 0, 0, 0.3351], ["Al", "3b", 0, 0, 0.5], ["Al", "18h", 0.1637, 0.8363, 0.252]], "relaxed_in": "r²SCAN", "starting_structure": "a calculated one from the Alexandria database"}, "values": {"plasma_frequency_eV": 3.08, "rms_fermi_velocity_1e5_m_per_s": 5.19, "resistivity_times_mean_free_path_1e-16_ohm_m2": 28.4, "lowest_plasma_frequency_eV": 3.02, "highest_plasma_frequency_eV": 3.19, "resistivity_times_mean_free_path_along_best_axis_1e-16_ohm_m2": 26.2, "resistivity_times_mean_free_path_along_worst_axis_1e-16_ohm_m2": 29.6}, "ground_state": {"method": "r²SCAN", "program": "dft", "energy_above_hull_meV_per_atom": 30, "magnetic_order": "none"}, "notes_on_the_results": {"notes": ["The plasma frequency is 3.02 eV in the ab plane and 3.19 along c, with a root mean square of 3.08. On their own k-mesh, these sums have 0.25 states per eV and atom at the Fermi level.", "The resistivity times λ is 29.6 × 10⁻¹⁶ Ω m² in the ab plane and 26.2 along c, with a harmonic mean of 28.4."]}, "run_times": {"this_property": ["r²SCAN single point with band energies (12 atoms, 196 k-points, bands at 48 k-points): 14 s on 4 vCPUs (AMD EPYC).", "r²SCAN single point with band energies, 12 runs (12 atoms, 196 k-points): from 6 s (bands at 98 k-points) to 34 s (bands at 1,846 k-points) on 16 vCPUs (AMD EPYC), summing to 3.9 min.", "BoltzTraP2, band interpolation and Boltzmann transport, 5 runs (12 atoms): from 4 s (5 bands, 48 irreducible k-points) to 21 s (6 bands, 1,794 irreducible k-points) on 4 vCPUs (Intel Xeon), summing to 44 s.", "BoltzTraP2, band interpolation and Boltzmann transport (12 atoms, 6 bands, 5,538 irreducible k-points): 2.1 min on 32 vCPUs (AMD EPYC).", "Together these used 2.2 vCPU-hours."]}}